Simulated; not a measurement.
{"formula": "Sc2VNi9", "space_group": "P4/mmm", "property": "magnetic ordering temperature, exchange couplings and magnons", "method": {"name": "r²SCAN linear response, with a classical Monte Carlo", "program": "The DFT code and UppASD 6.0.2"}, "notes": ["The spins are turned slightly, with all the electrons free to relax, and the energy is mapped on E = −Σ J e·e over pairs of unit vectors, so a positive J favours parallel spins.", "The Curie–Weiss temperature is much rougher than an ordering temperature, and can have the wrong sign where couplings compete.", "A coupling's neighbours are the number of such pairs that an atom of its first site has, on average.", "An element's sites are numbered as they come in the structure."], "caution": "Some of these results are doubtful; see the notes after them.", "values": {"curie_temperature_K": 23, "mean_field_temperature_K": 32, "curie_weiss_temperature_K": 31, "model_keeps_the_order": true, "magnon_bandwidth_meV": 150, "mean_spins_with_what_they_induce_μB": {"Ni1": 0.05, "Ni2": 0.14}, "chief_couplings": [{"pair": "Ni2–Ni2", "distance_Å": 2.56, "neighbours": 4, "J_meV": 0.92}, {"pair": "Ni2–Ni2", "distance_Å": 3.62, "neighbours": 4, "J_meV": 0.57}, {"pair": "Ni2–Ni2", "distance_Å": 5.11, "neighbours": 4, "J_meV": 0.27}, {"pair": "Ni2–Ni2", "distance_Å": 5.72, "neighbours": 8, "J_meV": 0.17}, {"pair": "Ni1–Ni1", "distance_Å": 3.62, "neighbours": 4, "J_meV": 0.03}, {"pair": "Ni1–Ni2", "distance_Å": 5.72, "neighbours": 8, "J_meV": 0.07}, {"pair": "Ni1–Ni2", "distance_Å": 7.67, "neighbours": 8, "J_meV": 0.05}]}, "structure": {"cell": {"a": 3.615, "c": 10.862}, "sites": [["Sc", "2g", 0, 0, 0.3311], ["V", "1a", 0, 0, 0], ["Ni", "1c", 0.5, 0.5, 0], ["Ni", "2e", 0, 0.5, 0.5], ["Ni", "2h", 0.5, 0.5, 0.3257], ["Ni", "4i", 0, 0.5, 0.1521]], "relaxed_in": "r²SCAN", "starting_structure": "a calculated one from the Alexandria database"}, "ground_state": {"method": "r²SCAN", "program": "dft", "energy_above_hull_meV_per_atom": 11, "magnetic_order": "ferromagnetic", "kind_of_order_is_decided_in_this_method": false}, "notes_on_the_results": {"notes": ["No d or f shell in it has a moment of over 0.25 μB, so the model takes the atoms with the largest moments for its spins. Such moments needn't act as rigid spins, so its temperatures may be far off.", "In this calculation it is a metal.", "All of one atom's couplings add up to: Ni1 +1.66, Ni2 +8.72 meV. The model fades them out between 12 and 24 Å, and each sum is of the faded ones, though the chief couplings are given whole.", "In the model this order is stable against every small turn, so no spiral, canting or other order lies lower.", "Moments this small change their size as they turn, which the model leaves out, so the temperatures may be wrong by a factor of two or more.", "The magnons are from linear spin-wave theory without anisotropy, and the stiffness D of ħω = Dq² is 409 meV Å², the geometric mean of three principal values that run from 340 to 580. That is an exchange stiffness A of 0.38 pJ/m. But the long waves depend too much on distant couplings for that to be given as a value. The higher magnons would be broadened by the electrons' spin flips. The model holds these small moments at a fixed size, so its magnons may be far off.", "The response is on a k-mesh of 980 points, with a smearing of 0.1 eV.", "A metal's distant couplings converge slowly. In our test on 142 metals of up to 16 atoms, by the force theorem, a k-mesh 1.5 times as fine, with the couplings faded out by 36 Å, changed the mean-field temperature by a median 1%. It changed those stiffnesses and magnon speeds that we would give as values by a median 3%, and one in ten by over 14%, and it reversed the order's stability against small turns in 9 of the metals.", "The remaining notes are on the crystal's structure and ground state.", "The magnetic order is undecided, since the lowest states are too close to rank with confidence. DFT often gives a metal weak moments that the real one lacks, so this one's may not be real."]}, "run_times": {"this_property": ["r²SCAN single point (12 atoms, 128 k-points, spin-polarised, light settings): 15 s on 4 vCPUs (AMD EPYC).", "r²SCAN single point with exchange couplings (12 atoms, 980 k-points, spin-polarised): 5.3 min on 16 vCPUs (Intel Xeon).", "UppASD, classical Heisenberg Monte Carlo temperature scan with the model's ground state and spin waves (3 spins and 1,814 couplings per cell, supercells of some thousands of spins): 5.1 min on 2 vCPUs (AMD EPYC).", "Together these used 96 vCPU-minutes."]}}